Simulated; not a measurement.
{"formula": "CsNiVBr6", "space_group": "C2", "property": "orbital make-up of the electronic states", "method": {"name": "r²SCAN+U+rVV10 (U = 2.4 eV on Ni and 1 eV on V), with Löwdin's projections of the states", "program": "our DFT code", "known_error": "In our tests on eleven compounds of Cr to Ni, VASP's U, which acts on other orbitals than our DFT code's, gave the d states 1 to 9 points more of the valence edge, in one made the lowest empty state another band's, and moved the d states' centre up by up to 0.4 eV and the anion's p down by up to 0.6 in the five where those were compared, while another choice of orbitals often changes a share by 10 to 60% of itself."}, "notes": ["Our DFT code projects the states on free atoms' orbitals, made orthogonal by Löwdin's method, and our own script averages over energy, so counts and shares are approximate.", "A shell's centre is the mean energy of the middle 80% of its filled states, over all its element's atoms, and its marks are the means around their 10% and 90% points. Its count includes its share of the bonds, so a formally empty shell has one too.", "Energies are from the valence-band top, and states are counted down to −12 eV, or −17 for Cs 5p, V 3d and Br 4p. A shell may have gaps between its marks, so its centre is a mean and needn't be a level. Weight in a distant band can pull a mark far out, and the centre too.", "The U lowers the filled states of the shell that it acts on and raises the empty ones, so these figures depend on its size.", "The shares of the highest filled and the lowest empty state are means over any states that are degenerate with them. Those within 0.3 eV can differ, since a flatter band nearby can outweigh that state.", "The rest of the states lies in shells that aren't named, such as most elements' outer s, or in no orbital, as between the atoms. Most metals' empty p shells aren't projected on, so their neighbours' counts and shares take in part of that weight.", "The empty d shell of Cs isn't projected on, so the other atoms' shares take in part of that weight.", "These states are calculated without spin–orbit coupling, which would split Br 4p and Cs 5p.", "The remaining notes are on the crystal's structure and ground state.", "The crystal's structure is within 0.1 Å of space group P312.", "In our tests on five chlorides and bromides, the gap in r²SCAN with a U was up to 1.5 eV too narrow.", "r²SCAN+U+rVV10 can choose the wrong magnetic order, or give one to a crystal that really has none.", "With a U, an order of the d orbitals can distort a crystal far more than it really does."], "caution": "The crystal's structure or ground state is in some doubt; see the notes after the results.", "values": {"filled_shells": {"Cs 5p": {"electrons_per_atom": 6.0, "centre_eV": -7.21, "lower_mark_eV": -7.2, "upper_mark_eV": -7.1}, "Ni 3d": {"electrons_per_atom": 8.3, "centre_eV": -3.45, "lower_mark_eV": -5.1, "upper_mark_eV": -1.7}, "V 3d": {"electrons_per_atom": 3.4, "centre_eV": -1.61, "lower_mark_eV": -3.9, "upper_mark_eV": -0.1}, "Br 4p": {"electrons_per_atom": 5.5, "centre_eV": -1.93, "lower_mark_eV": -3.8, "upper_mark_eV": -0.6}}, "shares_within_0.3_eV_of_the_valence_band_top_percent": {"Br 4p": 51, "V 3d": 47, "Ni 3d": 1, "the rest": 1}, "shares_within_0.3_eV_of_the_conduction_band_bottom_percent": {"V 3d": 84, "Br 4p": 14, "Ni 3d": 1, "the rest": 2}, "shares_of_the_highest_filled_state_percent": {"Br 4p": 55, "V 3d": 44, "Ni 3d": 1, "the rest": 1}, "shares_of_the_lowest_empty_state_percent": {"V 3d": 87, "Br 4p": 10, "the rest": 3}}, "structure": {"cell": {"a": 6.571, "b": 11.364, "c": 8.171, "beta": 90.35}, "sites": [["Cs", "2a", 0, 0, 0], ["Ni", "2b", 0, 0.6671, 0.5], ["V", "2b", 0, 0.3317, 0.5], ["Br", "4c", 0.1316, 0.4999, 0.6798], ["Br", "4c", 0.1815, 0.1833, 0.6783], ["Br", "4c", 0.1815, 0.8194, 0.6779]], "relaxed_in": "r²SCAN+U+rVV10 (U = 2.4 eV on Ni and 1 eV on V)", "starting_structure": "a calculated one from the Alexandria database"}, "ground_state": {"method": "r²SCAN+U+rVV10", "program": "our DFT code", "energy_above_hull_meV_per_atom": 64, "magnetic_order": "ferrimagnetic"}, "notes_on_the_results": {"notes": ["The highest energy at which Cs 5p holds most of the states is −7.15 eV, and the next band begins 1.90 eV above that.", "The remaining notes are on the crystal's structure and ground state.", "The crystal's relaxation began in space group P312 with 9 atoms in the primitive cell, and didn't keep that symmetry.", "The electrons with a U may settle in several states, and this is the lowest that a search found in this cell."]}, "run_times": {"this_property": ["Our DFT code, r²SCAN+U+rVV10 single point with density of states (9 atoms, 75 k-points, 700-point k-mesh for the density of states, spin-polarised): 2.9 min on 16 vCPUs (Intel Xeon)."]}}